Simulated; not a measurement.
{"series": "Ions by the loss of Cl from BCl₃₋ₙ(NMe2)ₙ, in the gas", "what_changes": "the number of Cl ligands that NMe2 replaces, n", "about": "These values are gathered from the members' own records, and the series may have further members that aren't given here. A pair of members is compared in the methods that have both. The methods disagree on it if two put it in opposite orders, each by more than any stated margin, and it's otherwise too close to tell if one is within that margin. Signs are counted likewise. A percentage is null where the mean size is within the margin. Agreement between methods doesn't show that they're right.", "quantities": [{"quantity": "the threshold at 0 K of dissociative attachment, with the electron on what is lost, in eV", "methods_and_checks": ["A threshold is the least energy that an electron has to bring for the parts at rest, with no barrier or resonance calculated, and a negative one means that the step gives out energy. Single points in PySCF, in a triple-zeta basis with diffuse functions (quadruple zeta for CCSD(T)), on ωB97X-D3(BJ) structures, with a shared spin–orbit shift and, unless the value is vertical, zero-point energy. A member may never have been made. Each ion has the lowest form that any start reached. Other isomers weren't searched for, and may lie lower. Thresholds of attachment aren't checked against measurements."], "members": [{"member": "e⁻ + BCl3 → BCl2 + Cl⁻", "ωB97M-V": 1.58, "PBE0-D3(BJ)": 1.49, "r²SCAN-D4": 1.37, "B2GP-PLYP-D3(BJ)": 1.5, "CCSD(T)": 1.52}, {"member": "e⁻ + BCl2(NMe2) → BCl(NMe2) + Cl⁻", "ωB97M-V": 1.66, "PBE0-D3(BJ)": 1.55, "r²SCAN-D4": 1.42, "B2GP-PLYP-D3(BJ)": 1.57, "CCSD(T)": 1.6}, {"member": "e⁻ + BCl(NMe2)2 → B(NMe2)2 + Cl⁻", "ωB97M-V": 1.74, "PBE0-D3(BJ)": 1.61, "r²SCAN-D4": 1.5, "B2GP-PLYP-D3(BJ)": 1.65, "CCSD(T)": 1.68}], "agreement": {"margin": 0.05, "all methods": {"on_each_member's_sign": {"agree": 3, "disagree": 0}, "on_each_pair's_order": {"agree": 2, "disagree": 0, "too_close_to_tell": 1}}, "PBE0-D3(BJ) against ωB97M-V": {"on_each_member's_sign": {"agree": 3, "disagree": 0}, "on_each_pair's_order": {"agree": 3, "disagree": 0}, "mean_difference": -0.11, "mean_absolute_difference_as_percent_of_the_mean_size": 6.6, "mean_absolute_difference_in_changes_between_members_as_percent_of_their_mean_size": 25.0}, "r²SCAN-D4 against ωB97M-V": {"on_each_member's_sign": {"agree": 3, "disagree": 0}, "on_each_pair's_order": {"agree": 2, "disagree": 0, "too_close_to_tell": 1}, "mean_difference": -0.23, "mean_absolute_difference_as_percent_of_the_mean_size": 13.9, "mean_absolute_difference_in_changes_between_members_as_percent_of_their_mean_size": 18.8}, "B2GP-PLYP-D3(BJ) against ωB97M-V": {"on_each_member's_sign": {"agree": 3, "disagree": 0}, "on_each_pair's_order": {"agree": 3, "disagree": 0}, "mean_difference": -0.0867, "mean_absolute_difference_as_percent_of_the_mean_size": 5.2, "mean_absolute_difference_in_changes_between_members_as_percent_of_their_mean_size": 6.3}, "CCSD(T) against ωB97M-V": {"on_each_member's_sign": {"agree": 3, "disagree": 0}, "on_each_pair's_order": {"agree": 3, "disagree": 0}, "mean_difference": -0.06, "mean_absolute_difference_as_percent_of_the_mean_size": 3.6, "mean_absolute_difference_in_changes_between_members_as_percent_of_their_mean_size": 0.0}}}, {"quantity": "the threshold at 0 K of dissociative ionisation, in eV", "methods_and_checks": ["A threshold is the least energy that an electron has to bring for the parts at rest, with no barrier or resonance calculated, and a negative one means that the step gives out energy. Single points in PySCF, in a triple-zeta basis with diffuse functions (quadruple zeta for CCSD(T)), on ωB97X-D3(BJ) structures, with a shared spin–orbit shift and, unless the value is vertical, zero-point energy. A member may never have been made. Each ion has the lowest form that any start reached. Other isomers weren't searched for, and may lie lower. The check that follows covers only the members that are marked as within it. On 16 measured thresholds of dissociative ionisation (of halomethanes, three hydrides and three carbonyls), ωB97M-V is off by a mean of 0.25 eV (2.1%), which passes the limit of 3% that was set beforehand, as do its trends."], "members": [{"member": "e⁻ + BCl3 → BCl2⁺ + Cl + 2 e⁻", "ωB97M-V": 12.37, "PBE0-D3(BJ)": 12.46, "r²SCAN-D4": 12.42, "B2GP-PLYP-D3(BJ)": 12.31, "CCSD(T)": 12.39}, {"member": "e⁻ + BCl2(NMe2) → BCl(NMe2)⁺ + Cl + 2 e⁻", "ωB97M-V": 11.52, "PBE0-D3(BJ)": 11.57, "r²SCAN-D4": 11.55, "B2GP-PLYP-D3(BJ)": 11.43, "CCSD(T)": 11.55}, {"member": "e⁻ + BCl(NMe2)2 → B(NMe2)2⁺ + Cl + 2 e⁻", "ωB97M-V": 10.13, "PBE0-D3(BJ)": 10.15, "r²SCAN-D4": 10.17, "B2GP-PLYP-D3(BJ)": 10.0, "CCSD(T)": 10.14}], "agreement": {"margin": 0.05, "all methods": {"on_each_member's_sign": {"agree": 3, "disagree": 0}, "on_each_pair's_order": {"agree": 3, "disagree": 0}}, "PBE0-D3(BJ) against ωB97M-V": {"on_each_member's_sign": {"agree": 3, "disagree": 0}, "on_each_pair's_order": {"agree": 3, "disagree": 0}, "mean_difference": 0.0533, "mean_absolute_difference_as_percent_of_the_mean_size": 0.5, "mean_absolute_difference_in_changes_between_members_as_percent_of_their_mean_size": 3.1}, "r²SCAN-D4 against ωB97M-V": {"on_each_member's_sign": {"agree": 3, "disagree": 0}, "on_each_pair's_order": {"agree": 3, "disagree": 0}, "mean_difference": 0.04, "mean_absolute_difference_as_percent_of_the_mean_size": 0.4, "mean_absolute_difference_in_changes_between_members_as_percent_of_their_mean_size": 0.9}, "B2GP-PLYP-D3(BJ) against ωB97M-V": {"on_each_member's_sign": {"agree": 3, "disagree": 0}, "on_each_pair's_order": {"agree": 3, "disagree": 0}, "mean_difference": -0.0933, "mean_absolute_difference_as_percent_of_the_mean_size": 0.8, "mean_absolute_difference_in_changes_between_members_as_percent_of_their_mean_size": 3.1}, "CCSD(T) against ωB97M-V": {"on_each_member's_sign": {"agree": 3, "disagree": 0}, "on_each_pair's_order": {"agree": 3, "disagree": 0}, "mean_difference": 0.02, "mean_absolute_difference_as_percent_of_the_mean_size": 0.2, "mean_absolute_difference_in_changes_between_members_as_percent_of_their_mean_size": 0.9}}}, {"quantity": "the threshold at 0 K of dissociative attachment, with the electron on what remains, in eV", "methods_and_checks": ["A threshold is the least energy that an electron has to bring for the parts at rest, with no barrier or resonance calculated, and a negative one means that the step gives out energy. Single points in PySCF, in a triple-zeta basis with diffuse functions (quadruple zeta for CCSD(T)), on ωB97X-D3(BJ) structures, with a shared spin–orbit shift and, unless the value is vertical, zero-point energy. A member may never have been made. Each ion has the lowest form that any start reached. Other isomers weren't searched for, and may lie lower. Thresholds of attachment aren't checked against measurements."], "members": [{"member": "e⁻ + BCl3 → BCl2⁻ + Cl", "ωB97M-V": 3.74, "PBE0-D3(BJ)": 3.85, "r²SCAN-D4": 3.85, "B2GP-PLYP-D3(BJ)": 3.78, "CCSD(T)": 3.61}, {"member": "e⁻ + BCl2(NMe2) → BCl(NMe2)⁻ + Cl", "ωB97M-V": 4.6, "PBE0-D3(BJ)": 4.68, "r²SCAN-D4": 4.65, "B2GP-PLYP-D3(BJ)": 4.64, "CCSD(T)": 4.51}, {"member": "e⁻ + BCl(NMe2)2 → B(NMe2)2⁻ + Cl", "ωB97M-V": 5.33, "PBE0-D3(BJ)": 5.36, "r²SCAN-D4": 5.3, "B2GP-PLYP-D3(BJ)": 5.33, "CCSD(T)": 5.2}], "agreement": {"margin": 0.05, "all methods": {"on_each_member's_sign": {"agree": 3, "disagree": 0}, "on_each_pair's_order": {"agree": 3, "disagree": 0}}, "PBE0-D3(BJ) against ωB97M-V": {"on_each_member's_sign": {"agree": 3, "disagree": 0}, "on_each_pair's_order": {"agree": 3, "disagree": 0}, "mean_difference": 0.0733, "mean_absolute_difference_as_percent_of_the_mean_size": 1.6, "mean_absolute_difference_in_changes_between_members_as_percent_of_their_mean_size": 5.0}, "r²SCAN-D4 against ωB97M-V": {"on_each_member's_sign": {"agree": 3, "disagree": 0}, "on_each_pair's_order": {"agree": 3, "disagree": 0}, "mean_difference": 0.0433, "mean_absolute_difference_as_percent_of_the_mean_size": 1.4, "mean_absolute_difference_in_changes_between_members_as_percent_of_their_mean_size": 8.8}, "B2GP-PLYP-D3(BJ) against ωB97M-V": {"on_each_member's_sign": {"agree": 3, "disagree": 0}, "on_each_pair's_order": {"agree": 3, "disagree": 0}, "mean_difference": 0.0267, "mean_absolute_difference_as_percent_of_the_mean_size": 0.6, "mean_absolute_difference_in_changes_between_members_as_percent_of_their_mean_size": 2.5}, "CCSD(T) against ωB97M-V": {"on_each_member's_sign": {"agree": 3, "disagree": 0}, "on_each_pair's_order": {"agree": 3, "disagree": 0}, "mean_difference": -0.117, "mean_absolute_difference_as_percent_of_the_mean_size": 2.6, "mean_absolute_difference_in_changes_between_members_as_percent_of_their_mean_size": 2.5}}}]}